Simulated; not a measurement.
{"material": "amorphous Lu₀.₈Hf₀.₂O₁.₆ on GaN", "family": "amorphous insulators on GaN and silicon carbide", "design": {"channel": "GaN", "host": "Lu", "guest": "Hf", "share": 0.2, "nitrogen": 0}, "what": "one periodic stack of amorphous Lu₀.₈Hf₀.₂O₁.₆ and GaN(0001), with two interfaces", "formula": "Ga120Hf8Lu32H18N120O73", "method": "Quenched from the melt with the learned potential PET-MAD, and partly relaxed in r²SCAN with the channel's inner planes held. The barriers use this stack's line-up, HSE06 edges for the channel, and dielectric-dependent PBE0 edges for the vibrating glass. The channel is two mirrored halves, whose backs are capped with hydrogen and face each other across a gap.", "check_against_measurements": {"summary": "Barriers for holes were compared with 18 photoemission values from three groups, mostly of simple oxides on GaN. A change of insulator within one group's values was 0.63 eV off, against 1.03 eV for predicting no change, but among the metal oxides alone it was hardly better than predicting no change. Barriers for electrons failed the same check (1.6 eV off, no better than no change), and oxynitrides, the interface's own dipole and the other properties are unchecked.", "properties": {"barrier for holes": {"bar": "missed, with an error in a change of 0.63 eV, where 0.5 was allowed and predicting no change gives 1.03", "least_change_taken_as_resolved": "0.65 eV"}}, "failed": {"barrier for electrons": "an error in a change of 1.63 eV, against a bar of 0.50 and 1.60 for predicting no change"}}, "caveats": ["The hybrid's gaps of these glasses can miss those of real films by about 2 eV either way. Silica's is 9.9 eV against a measured 8.9 (Afanas'ev and Stesmans, 2000), and MgO's barriers on GaN are 2.3 eV for holes and 0.1 for electrons, against a measured 1.2 and 2.8 (Supardan and colleagues, 2019)."], "caution": "Some of these results are doubtful; see the notes after them.", "quench_ps": 13.8, "barriers_ev": {"electrons": 1.778, "holes": 0.882}, "r2scan_gap_at_one_k_point_ev": 2.064, "largest_force_left_ev_angstrom": 0.034, "structure_from_learned_potential": {"lattice_angstrom": [[9.567, 5.524, 0.0], [-9.567, 5.524, 0.0], [0.0, 0.0, 45.363]], "sites_fractional": [["Ga", 0.998, 0.5012, 0.6187], ["Ga", 0.1653, 0.8322, 0.6202], ["Ga", 0.9938, 0.9979, 0.6107], ["Ga", 0.1671, 0.3404, 0.6204], ["Ga", 0.3293, 0.6666, 0.62], ["Ga", 0.3318, 0.1679, 0.6109], ["Ga", 0.5006, 0.5068, 0.6229], ["Ga", 0.6602, 0.8298, 0.6162], ["Ga", 0.5003, 0.0006, 0.6166], ["Ga", 0.6659, 0.3325, 0.6185], ["Ga", 0.8297, 0.663, 0.62], ["Ga", 0.8307, 0.1681, 0.6167], ["N", 0.1638, 0.6682, 0.6044], ["N", 0.3296, 0.9996, 0.604], ["N", 0.163, 0.1681, 0.6052], ["N", 0.3345, 0.5011, 0.6052], ["N", 0.4935, 0.8312, 0.6034], ["N", 0.4975, 0.3376, 0.6054], ["N", 0.6655, 0.6641, 0.6044], ["N", 0.8293, 0.9991, 0.6028], ["N", 0.6652, 0.1682, 0.6028], ["N", 0.831, 0.4998, 0.6042], ["N", 0.9974, 0.832, 0.605], ["N", 0.0006, 0.3349, 0.6042], ["Ga", 0.1667, 0.6662, 0.5617], ["Ga", 0.3328, 0.9978, 0.5604], ["Ga", 0.1662, 0.1689, 0.5598], ["Ga", 0.3346, 0.501, 0.5623], ["Ga", 0.4981, 0.832, 0.5609], ["Ga", 0.5025, 0.3371, 0.5611], ["Ga", 0.6664, 0.6653, 0.5617], ["Ga", 0.8308, 0.9998, 0.5597], ["Ga", 0.6666, 0.1673, 0.5606], ["Ga", 0.8337, 0.5001, 0.5615], ["Ga", 0.9995, 0.8304, 0.5609], ["Ga", 0.0005, 0.3344, 0.5614], ["N", 0.0, 0.5, 0.5472], ["N", 0.1667, 0.8333, 0.5472], ["N", 0.0, 0.0, 0.5472], ["N", 0.1667, 0.3333, 0.5472], ["N", 0.3333, 0.6667, 0.5472], ["N", 0.3333, 0.1667, 0.5472], ["N", 0.5, 0.5, 0.5472], ["N", 0.6667, 0.8333, 0.5472], ["N", 0.5, 0.0, 0.5472], ["N", 0.6667, 0.3333, 0.5472], ["N", 0.8333, 0.6667, 0.5472], ["N", 0.8333, 0.1667, 0.5472], ["Ga", 0.0, 0.5, 0.504], ["Ga", 0.1667, 0.8333, 0.504], ["Ga", 0.0, 0.0, 0.504], ["Ga", 0.1667, 0.3333, 0.504], ["Ga", 0.3333, 0.6667, 0.504], ["Ga", 0.3333, 0.1667, 0.504], ["Ga", 0.5, 0.5, 0.504], ["Ga", 0.6667, 0.8333, 0.504], ["Ga", 0.5, 0.0, 0.504], ["Ga", 0.6667, 0.3333, 0.504], ["Ga", 0.8333, 0.6667, 0.504], ["Ga", 0.8333, 0.1667, 0.504], ["N", 0.1667, 0.6667, 0.4899], ["N", 0.3333, 1.0, 0.4899], ["N", 0.1667, 0.1667, 0.4899], ["N", 0.3333, 0.5, 0.4899], ["N", 0.5, 0.8333, 0.4899], ["N", 0.5, 0.3333, 0.4899], ["N", 0.6667, 0.6667, 0.4899], ["N", 0.8333, 1.0, 0.4899], ["N", 0.6667, 0.1667, 0.4899], ["N", 0.8333, 0.5, 0.4899], ["N", 0.0, 0.8333, 0.4899], ["N", 1.0, 0.3333, 0.4899], ["Ga", 0.1667, 0.6667, 0.4468], ["Ga", 0.3333, 1.0, 0.4468], ["Ga", 0.1667, 0.1667, 0.4468], ["Ga", 0.3333, 0.5, 0.4468], ["Ga", 0.5, 0.8333, 0.4468], ["Ga", 0.5, 0.3333, 0.4468], ["Ga", 0.6667, 0.6667, 0.4468], ["Ga", 0.8333, 1.0, 0.4468], ["Ga", 0.6667, 0.1667, 0.4468], ["Ga", 0.8333, 0.5, 0.4468], ["Ga", 0.0, 0.8333, 0.4468], ["Ga", 1.0, 0.3333, 0.4468], ["N", 0.0, 0.5, 0.4326], ["N", 0.1667, 0.8333, 0.4326], ["N", 0.0, 0.0, 0.4326], ["N", 0.1667, 0.3333, 0.4326], ["N", 0.3333, 0.6667, 0.4326], ["N", 0.3333, 0.1667, 0.4326], ["N", 0.5, 0.5, 0.4326], ["N", 0.6667, 0.8333, 0.4326], ["N", 0.5, 0.0, 0.4326], ["N", 0.6667, 0.3333, 0.4326], ["N", 0.8333, 0.6667, 0.4326], ["N", 0.8333, 0.1667, 0.4326], ["Ga", 0.0, 0.5, 0.3895], ["Ga", 0.1667, 0.8333, 0.3895], ["Ga", 0.0, 0.0, 0.3895], ["Ga", 0.1667, 0.3333, 0.3895], ["Ga", 0.3333, 0.6667, 0.3895], ["Ga", 0.3333, 0.1667, 0.3895], ["Ga", 0.5, 0.5, 0.3895], ["Ga", 0.6667, 0.8333, 0.3895], ["Ga", 0.5, 0.0, 0.3895], ["Ga", 0.6667, 0.3333, 0.3895], ["Ga", 0.8333, 0.6667, 0.3895], ["Ga", 0.8333, 0.1667, 0.3895], ["N", 0.1667, 0.6667, 0.3754], ["N", 0.3333, 1.0, 0.3754], ["N", 0.1667, 0.1667, 0.3754], ["N", 0.3333, 0.5, 0.3754], ["N", 0.5, 0.8333, 0.3754], ["N", 0.5, 0.3333, 0.3754], ["N", 0.6667, 0.6667, 0.3754], ["N", 0.8333, 1.0, 0.3754], ["N", 0.6667, 0.1667, 0.3754], ["N", 0.8333, 0.5, 0.3754], ["N", 0.0, 0.8333, 0.3754], ["N", 1.0, 0.3333, 0.3754], ["H", 0.3333, 1.0, 0.3529], ["H", 0.1667, 0.1667, 0.3529], ["H", 0.3333, 0.5, 0.3529], ["H", 0.5, 0.8333, 0.3529], ["H", 0.6667, 0.6667, 0.3529], ["H", 0.6667, 0.1667, 0.3529], ["H", 0.8333, 0.5, 0.3529], ["H", 0.0, 0.8333, 0.3529], ["H", 1.0, 0.3333, 0.3529], ["Ga", 0.0005, 0.5013, 0.0032], ["Ga", 0.1644, 0.8345, 0.9992], ["Ga", 0.9972, 0.0003, 0.0008], ["Ga", 0.1638, 0.335, 0.999], ["Ga", 0.3305, 0.6649, 0.0024], ["Ga", 0.3325, 0.1671, 0.0075], ["Ga", 0.499, 0.5023, 0.9963], ["Ga", 0.6598, 0.8285, 0.0012], ["Ga", 0.4976, 0.9996, 0.9986], ["Ga", 0.6679, 0.3359, 0.9969], ["Ga", 0.8341, 0.672, 0.9993], ["Ga", 0.8319, 0.1689, 0.9986], ["N", 0.1662, 0.6717, 0.0153], ["N", 0.3322, 0.9996, 0.0143], ["N", 0.1651, 0.1681, 0.0139], ["N", 0.3335, 0.4971, 0.0143], ["N", 0.4966, 0.8354, 0.0146], ["N", 0.5014, 0.335, 0.0126], ["N", 0.6649, 0.664, 0.0139], ["N", 0.8294, 0.0003, 0.0137], ["N", 0.6639, 0.1685, 0.0126], ["N", 0.8296, 0.5011, 0.0134], ["N", 0.0002, 0.8359, 0.0147], ["N", 0.9963, 0.3308, 0.0149], ["Ga", 0.1669, 0.6678, 0.0578], ["Ga", 0.3334, 0.9979, 0.0579], ["Ga", 0.1648, 0.1671, 0.0579], ["Ga", 0.3339, 0.4991, 0.0569], ["Ga", 0.4999, 0.834, 0.0574], ["Ga", 0.503, 0.3363, 0.0571], ["Ga", 0.6665, 0.6659, 0.0568], ["Ga", 0.8324, 0.0003, 0.0569], ["Ga", 0.6666, 0.1673, 0.0562], ["Ga", 0.8322, 0.5002, 0.0568], ["Ga", 1.0, 0.8331, 0.0573], ["Ga", 0.9992, 0.3322, 0.0575], ["N", 0.0, 0.5, 0.0714], ["N", 0.1667, 0.8333, 0.0714], ["N", 0.0, 0.0, 0.0714], ["N", 0.1667, 0.3333, 0.0714], ["N", 0.3333, 0.6667, 0.0714], ["N", 0.3333, 0.1667, 0.0714], ["N", 0.5, 0.5, 0.0714], ["N", 0.6667, 0.8333, 0.0714], ["N", 0.5, 0.0, 0.0714], ["N", 0.6667, 0.3333, 0.0714], ["N", 0.8333, 0.6667, 0.0714], ["N", 0.8333, 0.1667, 0.0714], ["Ga", 0.0, 0.5, 0.1145], ["Ga", 0.1667, 0.8333, 0.1145], ["Ga", 0.0, 0.0, 0.1145], ["Ga", 0.1667, 0.3333, 0.1145], ["Ga", 0.3333, 0.6667, 0.1145], ["Ga", 0.3333, 0.1667, 0.1145], ["Ga", 0.5, 0.5, 0.1145], ["Ga", 0.6667, 0.8333, 0.1145], ["Ga", 0.5, 0.0, 0.1145], ["Ga", 0.6667, 0.3333, 0.1145], ["Ga", 0.8333, 0.6667, 0.1145], ["Ga", 0.8333, 0.1667, 0.1145], ["N", 0.1667, 0.6667, 0.1286], ["N", 0.3333, 1.0, 0.1286], ["N", 0.1667, 0.1667, 0.1286], ["N", 0.3333, 0.5, 0.1286], ["N", 0.5, 0.8333, 0.1286], ["N", 0.5, 0.3333, 0.1286], ["N", 0.6667, 0.6667, 0.1286], ["N", 0.8333, 1.0, 0.1286], ["N", 0.6667, 0.1667, 0.1286], ["N", 0.8333, 0.5, 0.1286], ["N", 0.0, 0.8333, 0.1286], ["N", 1.0, 0.3333, 0.1286], ["Ga", 0.1667, 0.6667, 0.1718], ["Ga", 0.3333, 1.0, 0.1718], ["Ga", 0.1667, 0.1667, 0.1718], ["Ga", 0.3333, 0.5, 0.1718], ["Ga", 0.5, 0.8333, 0.1718], ["Ga", 0.5, 0.3333, 0.1718], ["Ga", 0.6667, 0.6667, 0.1718], ["Ga", 0.8333, 1.0, 0.1718], ["Ga", 0.6667, 0.1667, 0.1718], ["Ga", 0.8333, 0.5, 0.1718], ["Ga", 0.0, 0.8333, 0.1718], ["Ga", 1.0, 0.3333, 0.1718], ["N", 0.0, 0.5, 0.1859], ["N", 0.1667, 0.8333, 0.1859], ["N", 0.0, 0.0, 0.1859], ["N", 0.1667, 0.3333, 0.1859], ["N", 0.3333, 0.6667, 0.1859], ["N", 0.3333, 0.1667, 0.1859], ["N", 0.5, 0.5, 0.1859], ["N", 0.6667, 0.8333, 0.1859], ["N", 0.5, 0.0, 0.1859], ["N", 0.6667, 0.3333, 0.1859], ["N", 0.8333, 0.6667, 0.1859], ["N", 0.8333, 0.1667, 0.1859], ["Ga", 0.0, 0.5, 0.229], ["Ga", 0.1667, 0.8333, 0.229], ["Ga", 0.0, 0.0, 0.229], ["Ga", 0.1667, 0.3333, 0.229], ["Ga", 0.3333, 0.6667, 0.229], ["Ga", 0.3333, 0.1667, 0.229], ["Ga", 0.5, 0.5, 0.229], ["Ga", 0.6667, 0.8333, 0.229], ["Ga", 0.5, 0.0, 0.229], ["Ga", 0.6667, 0.3333, 0.229], ["Ga", 0.8333, 0.6667, 0.229], ["Ga", 0.8333, 0.1667, 0.229], ["N", 0.1667, 0.6667, 0.2431], ["N", 0.3333, 1.0, 0.2431], ["N", 0.1667, 0.1667, 0.2431], ["N", 0.3333, 0.5, 0.2431], ["N", 0.5, 0.8333, 0.2431], ["N", 0.5, 0.3333, 0.2431], ["N", 0.6667, 0.6667, 0.2431], ["N", 0.8333, 1.0, 0.2431], ["N", 0.6667, 0.1667, 0.2431], ["N", 0.8333, 0.5, 0.2431], ["N", 0.0, 0.8333, 0.2431], ["N", 1.0, 0.3333, 0.2431], ["H", 0.3333, 1.0, 0.2656], ["H", 0.1667, 0.1667, 0.2656], ["H", 0.3333, 0.5, 0.2656], ["H", 0.5, 0.8333, 0.2656], ["H", 0.6667, 0.6667, 0.2656], ["H", 0.6667, 0.1667, 0.2656], ["H", 0.8333, 0.5, 0.2656], ["H", 0.0, 0.8333, 0.2656], ["H", 1.0, 0.3333, 0.2656], ["O", 0.8299, 0.6429, 0.7937], ["Lu", 0.8001, 0.9706, 0.9386], ["Lu", 0.8437, 0.3863, 0.872], ["O", 0.7985, 0.3176, 0.771], ["Lu", 0.4722, 0.7246, 0.9283], ["O", 0.4854, 0.7033, 0.8766], ["O", 0.5091, 0.4925, 0.9567], ["Lu", 0.2491, 0.672, 0.8018], ["O", 0.3024, 0.6488, 0.6597], ["O", 0.5083, 0.5305, 0.6635], ["O", 0.6977, 0.1758, 0.882], ["O", 0.2847, 0.1305, 0.6899], ["Hf", 0.019, 0.8721, 0.9332], ["Lu", 0.9513, 0.7421, 0.7541], ["Lu", 0.2401, 0.2307, 0.7252], ["O", 0.6407, 0.3086, 0.7151], ["O", 0.1634, 0.4456, 0.7889], ["Lu", 0.8419, 0.4622, 0.8063], ["O", 0.993, 0.8812, 0.8516], ["O", 0.9857, 0.4927, 0.6593], ["O", 0.9738, 0.4723, 0.7136], ["O", 0.5033, 0.1869, 0.7663], ["Lu", 0.5858, 0.9162, 0.8658], ["Lu", 0.3613, 0.4606, 0.7781], ["O", 0.5552, 0.0556, 0.8275], ["O", 0.7363, 0.4798, 0.8985], ["O", 0.4298, 0.4376, 0.7304], ["Lu", 0.5998, 0.4235, 0.7478], ["O", 0.6502, 0.3271, 0.6583], ["O", 0.7151, 0.9166, 0.8284], ["O", 0.6561, 0.0056, 0.7656], ["Lu", 0.1541, 0.0932, 0.8641], ["O", 0.6371, 0.8334, 0.7167], ["O", 0.3049, 0.6511, 0.7186], ["O", 0.2013, 0.5448, 0.8485], ["Lu", 0.7024, 0.7185, 0.6866], ["O", 0.1563, 0.2938, 0.8701], ["O", 0.0171, 0.5128, 0.9632], ["O", 0.9386, 0.5866, 0.8481], ["O", 0.0643, 0.1397, 0.823], ["Hf", 0.5278, 0.4206, 0.8349], ["O", 0.0628, 0.0331, 0.7352], ["O", 0.4064, 0.9472, 0.8772], ["O", 0.6647, 0.6195, 0.8424], ["O", 0.4625, 0.4068, 0.8779], ["O", 0.0408, 0.6072, 0.7831], ["Lu", 0.3273, 0.9443, 0.9237], ["Hf", 0.3431, 0.4998, 0.8726], ["O", 0.5557, 0.4735, 0.7905], ["Lu", 0.3339, 0.5127, 0.6887], ["O", 0.4831, 0.0059, 0.9579], ["Lu", 0.1509, 0.6833, 0.8759], ["Lu", 0.4658, 0.8128, 0.7447], ["O", 0.1724, 0.8709, 0.9591], ["O", 0.64, 0.8103, 0.9611], ["O", 0.0009, 0.7141, 0.9048], ["Lu", 0.7594, 0.1003, 0.8061], ["Lu", 0.0302, 0.774, 0.8193], ["O", 0.9432, 0.1631, 0.7717], ["Lu", 0.6843, 0.7385, 0.8024], ["Hf", 0.0636, 0.0695, 0.7819], ["O", 0.318, 0.6462, 0.9626], ["Lu", 0.1566, 0.6719, 0.6902], ["O", 0.5138, 0.0145, 0.7144], ["Lu", 0.8322, 0.7041, 0.8763], ["Hf", 0.1066, 0.3383, 0.8301], ["O", 0.322, 0.5028, 0.9149], ["Lu", 0.085, 0.9343, 0.6912], ["Lu", 0.6518, 0.1521, 0.9314], ["O", 0.3449, 0.429, 0.8267], ["O", 0.0799, 0.7786, 0.7171], ["Lu", 0.0096, 0.3823, 0.7533], ["O", 0.3575, 0.1579, 0.8401], ["O", 0.8276, 0.1539, 0.6563], ["O", 0.659, 0.3428, 0.839], ["O", 0.277, 0.7292, 0.9136], ["O", 0.1599, 0.8367, 0.6599], ["O", 0.1683, 0.3421, 0.6608], ["Lu", 0.5358, 0.3876, 0.9223], ["O", 0.1335, 0.9314, 0.7869], ["O", 0.3439, 0.8517, 0.7751], ["Lu", 0.4862, 0.1568, 0.6841], ["O", 0.6486, 0.8289, 0.6556], ["O", 0.9096, 0.3117, 0.8301], ["O", 0.0104, 0.4692, 0.9037], ["O", 0.8113, 0.1622, 0.7156], ["Lu", 0.8798, 0.5355, 0.9358], ["Lu", 0.6584, 0.9905, 0.6815], ["O", 0.1398, 0.3353, 0.9595], ["O", 0.4717, 0.6843, 0.7823], ["O", 0.8111, 0.1542, 0.9577], ["O", 0.8872, 0.9222, 0.6914], ["O", 0.6816, 0.3464, 0.9546], ["O", 0.5069, 0.0155, 0.6563], ["O", 0.4787, 0.1765, 0.9095], ["O", 0.2228, 0.801, 0.8326], ["O", 0.627, 0.9441, 0.9121], ["O", 0.827, 0.6547, 0.6604], ["Hf", 0.5074, 0.1435, 0.8647], ["O", 0.859, 0.8759, 0.7721], ["Lu", 0.8398, 0.9939, 0.735], ["Lu", 0.3726, 0.0258, 0.7983], ["Lu", 0.8074, 0.4829, 0.6879], ["O", 0.2494, 0.2331, 0.7719], ["O", 0.1337, 0.3412, 0.7189], ["O", 0.176, 0.0053, 0.9055], ["Lu", 0.9808, 0.3111, 0.684], ["Hf", 0.1594, 0.4948, 0.9381], ["O", 0.9874, 0.9989, 0.9602], ["Hf", 0.6476, 0.1611, 0.7437], ["O", 0.87, 0.6944, 0.9589], ["O", 0.8556, 0.8588, 0.9076], ["O", 0.7651, 0.6033, 0.7245]]}, "structure_after_r2scan": {"lattice_angstrom": [[9.567, 5.524, 0.0], [-9.567, 5.524, 0.0], [0.0, 0.0, 45.363]], "sites_fractional": [["Ga", 0.9992, 0.4998, 0.619], ["Ga", 0.1666, 0.8306, 0.6202], ["Ga", 0.9942, 0.9968, 0.6115], ["Ga", 0.1692, 0.3398, 0.6205], ["Ga", 0.3305, 0.6656, 0.6204], ["Ga", 0.333, 0.1671, 0.6122], ["Ga", 0.5024, 0.5064, 0.6231], ["Ga", 0.6613, 0.8285, 0.6168], ["Ga", 0.5023, 0.9998, 0.6172], ["Ga", 0.667, 0.3317, 0.6187], ["Ga", 0.8313, 0.6619, 0.6202], ["Ga", 0.8325, 0.1675, 0.617], ["N", 0.165, 0.6665, 0.6044], ["N", 0.3316, 0.9993, 0.6043], ["N", 0.1641, 0.167, 0.6053], ["N", 0.3363, 0.5009, 0.6053], ["N", 0.4949, 0.8304, 0.6036], ["N", 0.4986, 0.3367, 0.6055], ["N", 0.6673, 0.6637, 0.6045], ["N", 0.8299, 0.9981, 0.6029], ["N", 0.6668, 0.1676, 0.6029], ["N", 0.8324, 0.4987, 0.6043], ["N", 0.9989, 0.8316, 0.605], ["N", 0.0023, 0.3342, 0.6043], ["Ga", 0.1668, 0.666, 0.5619], ["Ga", 0.3331, 0.998, 0.5609], ["Ga", 0.1664, 0.1688, 0.5603], ["Ga", 0.3349, 0.5012, 0.5625], ["Ga", 0.4982, 0.8319, 0.5613], ["Ga", 0.5023, 0.3369, 0.5615], ["Ga", 0.6665, 0.6653, 0.5619], ["Ga", 0.8309, 0.9997, 0.5601], ["Ga", 0.6668, 0.1673, 0.5609], ["Ga", 0.8338, 0.5, 0.5617], ["Ga", 0.9995, 0.8304, 0.5612], ["Ga", 0.0008, 0.3344, 0.5617], ["N", 0.0, 0.5, 0.5472], ["N", 0.1667, 0.8333, 0.5472], ["N", 0.0, 0.0, 0.5472], ["N", 0.1667, 0.3333, 0.5472], ["N", 0.3333, 0.6667, 0.5472], ["N", 0.3333, 0.1667, 0.5472], ["N", 0.5, 0.5, 0.5472], ["N", 0.6667, 0.8333, 0.5472], ["N", 0.5, 0.0, 0.5472], ["N", 0.6667, 0.3333, 0.5472], ["N", 0.8333, 0.6667, 0.5472], ["N", 0.8333, 0.1667, 0.5472], ["Ga", 0.0, 0.5, 0.504], ["Ga", 0.1667, 0.8333, 0.504], ["Ga", 0.0, 0.0, 0.504], ["Ga", 0.1667, 0.3333, 0.504], ["Ga", 0.3333, 0.6667, 0.504], ["Ga", 0.3333, 0.1667, 0.504], ["Ga", 0.5, 0.5, 0.504], ["Ga", 0.6667, 0.8333, 0.504], ["Ga", 0.5, 0.0, 0.504], ["Ga", 0.6667, 0.3333, 0.504], ["Ga", 0.8333, 0.6667, 0.504], ["Ga", 0.8333, 0.1667, 0.504], ["N", 0.1667, 0.6667, 0.4899], ["N", 0.3333, 1.0, 0.4899], ["N", 0.1667, 0.1667, 0.4899], ["N", 0.3333, 0.5, 0.4899], ["N", 0.5, 0.8333, 0.4899], ["N", 0.5, 0.3333, 0.4899], ["N", 0.6667, 0.6667, 0.4899], ["N", 0.8333, 1.0, 0.4899], ["N", 0.6667, 0.1667, 0.4899], ["N", 0.8333, 0.5, 0.4899], ["N", 0.0, 0.8333, 0.4899], ["N", 1.0, 0.3333, 0.4899], ["Ga", 0.1667, 0.6667, 0.4468], ["Ga", 0.3333, 1.0, 0.4468], ["Ga", 0.1667, 0.1667, 0.4468], ["Ga", 0.3333, 0.5, 0.4468], ["Ga", 0.5, 0.8333, 0.4468], ["Ga", 0.5, 0.3333, 0.4468], ["Ga", 0.6667, 0.6667, 0.4468], ["Ga", 0.8333, 1.0, 0.4468], ["Ga", 0.6667, 0.1667, 0.4468], ["Ga", 0.8333, 0.5, 0.4468], ["Ga", 0.0, 0.8333, 0.4468], ["Ga", 1.0, 0.3333, 0.4468], ["N", 0.0, 0.5, 0.4326], ["N", 0.1667, 0.8333, 0.4326], ["N", 0.0, 0.0, 0.4326], ["N", 0.1667, 0.3333, 0.4326], ["N", 0.3333, 0.6667, 0.4326], ["N", 0.3333, 0.1667, 0.4326], ["N", 0.5, 0.5, 0.4326], ["N", 0.6667, 0.8333, 0.4326], ["N", 0.5, 0.0, 0.4326], ["N", 0.6667, 0.3333, 0.4326], ["N", 0.8333, 0.6667, 0.4326], ["N", 0.8333, 0.1667, 0.4326], ["Ga", 0.0, 0.5, 0.3895], ["Ga", 0.1667, 0.8333, 0.3895], ["Ga", 0.0, 0.0, 0.3895], ["Ga", 0.1667, 0.3333, 0.3895], ["Ga", 0.3333, 0.6667, 0.3895], ["Ga", 0.3333, 0.1667, 0.3895], ["Ga", 0.5, 0.5, 0.3895], ["Ga", 0.6667, 0.8333, 0.3895], ["Ga", 0.5, 0.0, 0.3895], ["Ga", 0.6667, 0.3333, 0.3895], ["Ga", 0.8333, 0.6667, 0.3895], ["Ga", 0.8333, 0.1667, 0.3895], ["N", 0.1667, 0.6667, 0.3754], ["N", 0.3333, 1.0, 0.3754], ["N", 0.1667, 0.1667, 0.3754], ["N", 0.3333, 0.5, 0.3754], ["N", 0.5, 0.8333, 0.3754], ["N", 0.5, 0.3333, 0.3754], ["N", 0.6667, 0.6667, 0.3754], ["N", 0.8333, 1.0, 0.3754], ["N", 0.6667, 0.1667, 0.3754], ["N", 0.8333, 0.5, 0.3754], ["N", 0.0, 0.8333, 0.3754], ["N", 1.0, 0.3333, 0.3754], ["H", 0.3333, 1.0, 0.3529], ["H", 0.1667, 0.1667, 0.3529], ["H", 0.3333, 0.5, 0.3529], ["H", 0.5, 0.8333, 0.3529], ["H", 0.6667, 0.6667, 0.3529], ["H", 0.6667, 0.1667, 0.3529], ["H", 0.8333, 0.5, 0.3529], ["H", 0.0, 0.8333, 0.3529], ["H", 1.0, 0.3333, 0.3529], ["Ga", 0.0038, 0.5014, 0.0034], ["Ga", 0.1675, 0.8352, 0.9993], ["Ga", 0.9995, 0.9997, 0.0009], ["Ga", 0.1667, 0.3348, 0.9994], ["Ga", 0.3333, 0.6646, 0.0023], ["Ga", 0.3346, 0.1669, 0.0072], ["Ga", 0.502, 0.5019, 0.9964], ["Ga", 0.6627, 0.8284, 0.0012], ["Ga", 0.5006, 0.0003, 0.9988], ["Ga", 0.6716, 0.3361, 0.997], ["Ga", 0.8377, 0.6719, 0.9993], ["Ga", 0.8352, 0.1683, 0.9988], ["N", 0.1695, 0.6721, 0.0153], ["N", 0.3351, 0.0001, 0.0146], ["N", 0.1673, 0.1676, 0.0141], ["N", 0.3364, 0.4969, 0.0145], ["N", 0.4992, 0.8353, 0.0146], ["N", 0.5041, 0.3344, 0.0127], ["N", 0.668, 0.6639, 0.0139], ["N", 0.8319, 0.9998, 0.014], ["N", 0.6672, 0.1688, 0.0129], ["N", 0.8332, 0.5014, 0.0136], ["N", 0.0032, 0.836, 0.0149], ["N", 0.9992, 0.331, 0.0151], ["Ga", 0.1674, 0.668, 0.0577], ["Ga", 0.3336, 0.998, 0.0578], ["Ga", 0.1651, 0.1671, 0.0578], ["Ga", 0.3342, 0.4991, 0.0569], ["Ga", 0.5001, 0.834, 0.0572], ["Ga", 0.5032, 0.3362, 0.0569], ["Ga", 0.6669, 0.6658, 0.0566], ["Ga", 0.8327, 0.0002, 0.0569], ["Ga", 0.667, 0.1674, 0.0561], ["Ga", 0.8326, 0.5003, 0.0567], ["Ga", 0.0002, 0.8331, 0.0572], ["Ga", 0.9994, 0.3322, 0.0574], ["N", 0.0, 0.5, 0.0714], ["N", 0.1667, 0.8333, 0.0714], ["N", 0.0, 0.0, 0.0714], ["N", 0.1667, 0.3333, 0.0714], ["N", 0.3333, 0.6667, 0.0714], ["N", 0.3333, 0.1667, 0.0714], ["N", 0.5, 0.5, 0.0714], ["N", 0.6667, 0.8333, 0.0714], ["N", 0.5, 0.0, 0.0714], ["N", 0.6667, 0.3333, 0.0714], ["N", 0.8333, 0.6667, 0.0714], ["N", 0.8333, 0.1667, 0.0714], ["Ga", 0.0, 0.5, 0.1145], ["Ga", 0.1667, 0.8333, 0.1145], ["Ga", 0.0, 0.0, 0.1145], ["Ga", 0.1667, 0.3333, 0.1145], ["Ga", 0.3333, 0.6667, 0.1145], ["Ga", 0.3333, 0.1667, 0.1145], ["Ga", 0.5, 0.5, 0.1145], ["Ga", 0.6667, 0.8333, 0.1145], ["Ga", 0.5, 0.0, 0.1145], ["Ga", 0.6667, 0.3333, 0.1145], ["Ga", 0.8333, 0.6667, 0.1145], ["Ga", 0.8333, 0.1667, 0.1145], ["N", 0.1667, 0.6667, 0.1286], ["N", 0.3333, 1.0, 0.1286], ["N", 0.1667, 0.1667, 0.1286], ["N", 0.3333, 0.5, 0.1286], ["N", 0.5, 0.8333, 0.1286], ["N", 0.5, 0.3333, 0.1286], ["N", 0.6667, 0.6667, 0.1286], ["N", 0.8333, 1.0, 0.1286], ["N", 0.6667, 0.1667, 0.1286], ["N", 0.8333, 0.5, 0.1286], ["N", 0.0, 0.8333, 0.1286], ["N", 1.0, 0.3333, 0.1286], ["Ga", 0.1667, 0.6667, 0.1718], ["Ga", 0.3333, 1.0, 0.1718], ["Ga", 0.1667, 0.1667, 0.1718], ["Ga", 0.3333, 0.5, 0.1718], ["Ga", 0.5, 0.8333, 0.1718], ["Ga", 0.5, 0.3333, 0.1718], ["Ga", 0.6667, 0.6667, 0.1718], ["Ga", 0.8333, 1.0, 0.1718], ["Ga", 0.6667, 0.1667, 0.1718], ["Ga", 0.8333, 0.5, 0.1718], ["Ga", 0.0, 0.8333, 0.1718], ["Ga", 1.0, 0.3333, 0.1718], ["N", 0.0, 0.5, 0.1859], ["N", 0.1667, 0.8333, 0.1859], ["N", 0.0, 0.0, 0.1859], ["N", 0.1667, 0.3333, 0.1859], ["N", 0.3333, 0.6667, 0.1859], ["N", 0.3333, 0.1667, 0.1859], ["N", 0.5, 0.5, 0.1859], ["N", 0.6667, 0.8333, 0.1859], ["N", 0.5, 0.0, 0.1859], ["N", 0.6667, 0.3333, 0.1859], ["N", 0.8333, 0.6667, 0.1859], ["N", 0.8333, 0.1667, 0.1859], ["Ga", 0.0, 0.5, 0.229], ["Ga", 0.1667, 0.8333, 0.229], ["Ga", 0.0, 0.0, 0.229], ["Ga", 0.1667, 0.3333, 0.229], ["Ga", 0.3333, 0.6667, 0.229], ["Ga", 0.3333, 0.1667, 0.229], ["Ga", 0.5, 0.5, 0.229], ["Ga", 0.6667, 0.8333, 0.229], ["Ga", 0.5, 0.0, 0.229], ["Ga", 0.6667, 0.3333, 0.229], ["Ga", 0.8333, 0.6667, 0.229], ["Ga", 0.8333, 0.1667, 0.229], ["N", 0.1667, 0.6667, 0.2431], ["N", 0.3333, 1.0, 0.2431], ["N", 0.1667, 0.1667, 0.2431], ["N", 0.3333, 0.5, 0.2431], ["N", 0.5, 0.8333, 0.2431], ["N", 0.5, 0.3333, 0.2431], ["N", 0.6667, 0.6667, 0.2431], ["N", 0.8333, 1.0, 0.2431], ["N", 0.6667, 0.1667, 0.2431], ["N", 0.8333, 0.5, 0.2431], ["N", 0.0, 0.8333, 0.2431], ["N", 1.0, 0.3333, 0.2431], ["H", 0.3333, 1.0, 0.2656], ["H", 0.1667, 0.1667, 0.2656], ["H", 0.3333, 0.5, 0.2656], ["H", 0.5, 0.8333, 0.2656], ["H", 0.6667, 0.6667, 0.2656], ["H", 0.6667, 0.1667, 0.2656], ["H", 0.8333, 0.5, 0.2656], ["H", 0.0, 0.8333, 0.2656], ["H", 1.0, 0.3333, 0.2656], ["O", 0.8419, 0.6447, 0.7941], ["Lu", 0.8049, 0.968, 0.9381], ["Lu", 0.8554, 0.3848, 0.872], ["O", 0.809, 0.3158, 0.7714], ["Lu", 0.4763, 0.7224, 0.9282], ["O", 0.492, 0.7016, 0.8772], ["O", 0.5147, 0.4898, 0.957], ["Lu", 0.2584, 0.6715, 0.8017], ["O", 0.3049, 0.6456, 0.6599], ["O", 0.5125, 0.5295, 0.6635], ["O", 0.707, 0.1762, 0.8828], ["O", 0.2922, 0.1294, 0.6891], ["Hf", 0.0265, 0.8721, 0.9332], ["Lu", 0.9604, 0.742, 0.7542], ["Lu", 0.2486, 0.229, 0.7251], ["O", 0.6508, 0.3067, 0.7151], ["O", 0.1744, 0.4442, 0.7893], ["Lu", 0.8512, 0.462, 0.8065], ["O", 0.0056, 0.8806, 0.8528], ["O", 0.9884, 0.4887, 0.6594], ["O", 0.9816, 0.4721, 0.7138], ["O", 0.516, 0.1887, 0.7665], ["Lu", 0.5908, 0.9133, 0.8658], ["Lu", 0.3713, 0.4591, 0.7781], ["O", 0.566, 0.0578, 0.8276], ["O", 0.747, 0.48, 0.8987], ["O", 0.4386, 0.4368, 0.7305], ["Lu", 0.6084, 0.4224, 0.7476], ["O", 0.6532, 0.3249, 0.6585], ["O", 0.7212, 0.914, 0.8286], ["O", 0.6678, 0.005, 0.7657], ["Lu", 0.1657, 0.0935, 0.8641], ["O", 0.6463, 0.8313, 0.7172], ["O", 0.3109, 0.6499, 0.7191], ["O", 0.21, 0.5421, 0.849], ["Lu", 0.7088, 0.7158, 0.6872], ["O", 0.1647, 0.2918, 0.8704], ["O", 0.0246, 0.5102, 0.9637], ["O", 0.9487, 0.5865, 0.8486], ["O", 0.0732, 0.1376, 0.8234], ["Hf", 0.538, 0.4203, 0.8349], ["O", 0.0716, 0.0312, 0.735], ["O", 0.4153, 0.9481, 0.8774], ["O", 0.6737, 0.6198, 0.8425], ["O", 0.4733, 0.4079, 0.8781], ["O", 0.0503, 0.6034, 0.783], ["Lu", 0.3348, 0.9471, 0.9234], ["Hf", 0.3515, 0.4974, 0.8727], ["O", 0.5667, 0.4717, 0.7908], ["Lu", 0.3384, 0.5103, 0.689], ["O", 0.4884, 0.0095, 0.9583], ["Lu", 0.1637, 0.6841, 0.876], ["Lu", 0.4751, 0.8134, 0.7449], ["O", 0.1799, 0.8737, 0.9595], ["O", 0.645, 0.8099, 0.9613], ["O", 0.0125, 0.7152, 0.9054], ["Lu", 0.7689, 0.0991, 0.8064], ["Lu", 0.0414, 0.7755, 0.8199], ["O", 0.9544, 0.1643, 0.7719], ["Lu", 0.6934, 0.7377, 0.8023], ["Hf", 0.0735, 0.0701, 0.7821], ["O", 0.3236, 0.64, 0.963], ["Lu", 0.1607, 0.6683, 0.6909], ["O", 0.5229, 0.0128, 0.7151], ["Lu", 0.8421, 0.7012, 0.8763], ["Hf", 0.116, 0.3367, 0.8302], ["O", 0.3273, 0.5002, 0.9149], ["Lu", 0.0916, 0.933, 0.6911], ["Lu", 0.659, 0.1522, 0.9315], ["O", 0.354, 0.4259, 0.8269], ["O", 0.0907, 0.7804, 0.7175], ["Lu", 0.0207, 0.3835, 0.7538], ["O", 0.3686, 0.1594, 0.8404], ["O", 0.8339, 0.153, 0.6564], ["O", 0.6697, 0.3439, 0.8398], ["O", 0.2857, 0.7317, 0.9146], ["O", 0.1622, 0.8318, 0.6599], ["O", 0.1738, 0.3413, 0.6607], ["Lu", 0.5464, 0.3886, 0.9218], ["O", 0.1445, 0.9331, 0.7875], ["O", 0.3572, 0.8544, 0.776], ["Lu", 0.4931, 0.1539, 0.6848], ["O", 0.6528, 0.8258, 0.656], ["O", 0.9192, 0.3104, 0.8306], ["O", 0.0193, 0.4677, 0.9043], ["O", 0.8209, 0.161, 0.7158], ["Lu", 0.8902, 0.5356, 0.9357], ["Lu", 0.6664, 0.9895, 0.6818], ["O", 0.1432, 0.3301, 0.96], ["O", 0.4814, 0.6838, 0.7826], ["O", 0.8153, 0.1509, 0.9584], ["O", 0.8938, 0.9195, 0.6912], ["O", 0.6904, 0.3475, 0.9552], ["O", 0.5132, 0.013, 0.6567], ["O", 0.4873, 0.1774, 0.9096], ["O", 0.2327, 0.7987, 0.833], ["O", 0.631, 0.943, 0.9125], ["O", 0.8314, 0.6519, 0.6604], ["Hf", 0.5193, 0.1449, 0.8644], ["O", 0.8695, 0.8769, 0.7726], ["Lu", 0.8494, 0.9931, 0.7352], ["Lu", 0.382, 0.0296, 0.7981], ["Lu", 0.8133, 0.4804, 0.6879], ["O", 0.2603, 0.231, 0.7719], ["O", 0.1432, 0.341, 0.719], ["O", 0.1839, 0.009, 0.9065], ["Lu", 0.9872, 0.3093, 0.6843], ["Hf", 0.165, 0.4898, 0.9382], ["O", 0.99, 0.9954, 0.9607], ["Hf", 0.6596, 0.1611, 0.744], ["O", 0.8793, 0.6925, 0.9595], ["O", 0.8588, 0.8517, 0.9082], ["O", 0.7744, 0.6028, 0.7245]]}, "definitions": "The barrier for holes is the channel's valence edge less the insulator's, and that for electrons is the insulator's conduction edge less the channel's. By our own rule, the glass's valence edge passes over one filled level for every 20 anions, which in oxides usually puts it 0.2 to 0.7 eV under the highest, and with nitrogen can put it further. Its conduction edge passes over up to as many empty levels that are spread over fewer than ten atoms.", "notes_on_the_results": {"known_limit": "Against 12 measured cases on GaN and SiC, ten of this method's conduction edges were within about 0.8 eV, as often high as low. MgO's was about 3 eV too low, and that of an oxide of Al and Ti 1.5 eV too high. So a change in the barrier for electrons between insulators was no better than predicting none. "}, "run_times": ["r²SCAN and HSE06 on the channel's crystal (4 atoms): 11 s on 16 vCPUs (Intel Xeon).", "melt, quench and vibrations of the glass with PET-MAD, 6 runs (104 atoms): 2,492 to 2,646 s each on 4 vCPUs (AMD EPYC).", "r²SCAN relaxation of the glass in the DFT code, 6 runs (104 atoms): 141 to 782 s each on 16 vCPUs (AMD EPYC, Intel Xeon).", "levels of the glass in the DFT code, once with HSE06 and twice with dielectric-dependent PBE0, 6 runs (104 atoms): 577 to 1,160 s each on 16 vCPUs (AMD EPYC, Intel Xeon).", "melt and quench of the insulator on the channel with PET-MAD, 10 runs (281 atoms): 1,081 to 1,818 s each on 16 vCPUs (AMD EPYC).", "r²SCAN relaxation of the stack in the DFT code, 10 runs (371 atoms): 365 to 853 s each on 16 vCPUs (AMD EPYC, Intel Xeon)."]}